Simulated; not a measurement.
{"formula": "MgTiO3", "space_group": "R-3", "property": "how the gap and the moments change with volume and pressure", "method": {"name": "a calculation under pressure, starting from the crystal as relaxed in vdW-DF2", "program": "VASP 6.6.1", "run_in": "vdW-DF2", "as_run": ["VASP calculated the response to pressure, in vdW-DF2."], "in_general": "The crystal is held at 2% less and more volume, or 1% if its gap is narrow, with its shape and atoms relaxed, in the ground state's own method and magnetic order. The gap is that method's own, and not a hybrid's. No slope counts where the two sides differ widely, as when another band edge or spin state takes over. Our DFT code or VASP gives each cell's forces, stress, moments and levels. Our DFT code relaxes the atoms, and our own scripts do so for VASP, whose stress they correct for its cutoff. They also choose the cells and take differences."}, "values": {"gap's_slope_with_the_logarithm_of_the_volume_in_eV": -1.68, "gap's_slope_with_pressure_in_meV_per_GPa": 11.1, "least_direct_gap's_slope_with_the_logarithm_of_the_volume_in_eV": -1.73, "growth_of_the_moments_for_1%_more_volume_in_%": null, "bulk_modulus_under_hydrostatic_pressure_in_GPa": 151}, "structure": {"cell": {"a": 5.15, "c": 14.199}, "sites": [["Mg", "6c", 0, 0, 0.1454], ["Ti", "6c", 0, 0, 0.3574], ["O", "18f", 0.0161, 0.3696, 0.9197]], "relaxed_in": "vdW-DF2", "starting_structure": "a measured one from the Crystallography Open Database"}, "notes_on_the_results": {"notes": ["VASP calculated the response to pressure, in vdW-DF2.", "Under pressure: with 2% less and more volume (steps of 0.02 in ln V), and the shape and atoms relaxed, the pressure changes by +3.16 and −2.88 GPa, which is a bulk modulus of 151 GPa. Each 1% of volume changes a by 0.28% and c by 0.44%.", "The vdW-DF2 gap changes by +35 meV when squeezed and by −32 meV when stretched, so dE/d ln V is −1.68 eV and dE/dP is 11.1 meV per GPa.", "The least direct gap changes by +36 meV when squeezed and by −33 meV when stretched, so its dE/d ln V is −1.73 eV and its dE/dP is 11.5 meV per GPa."]}, "run_times": {"this_calculation": ["The learned potential PET-OMat, finite-difference Hessian to precondition DFT's relaxation, 5 runs (10 atoms): 7 to 8 s each on 4 vCPUs (AMD EPYC), summing to 38 s.", "VASP, vdW-DF2 relaxation in a fixed cell, 5 runs (10 atoms, 7×7×7 k-mesh): from 1.8 min (2 steps) to 3.8 min (3 steps) on 16 vCPUs, summing to 13 min.", "VASP, vdW-DF2 single point with band energies, 3 runs (10 atoms, 98 k-points): from 49 s (bands at 40 k-points) to 82 s (bands at 54 k-points) on 16 vCPUs (AMD EPYC), summing to 3.4 min.", "Together these used 4.5 vCPU-hours."]}}